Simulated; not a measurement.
{"material": "amorphous Dy₁O₀.₉₁N₀.₃₉ on 4H-SiC", "family": "amorphous insulators on GaN and silicon carbide", "design": {"channel": "4H-SiC", "host": "Dy", "guest": null, "share": 0.4, "nitrogen": 0.3}, "what": "one periodic stack of amorphous Dy₁O₀.₉₁N₀.₃₉ and 4H-SiC(0001), with two interfaces", "formula": "Dy41C120H24N19O45Si120", "method": "Quenched from the melt with the learned potential PET-MAD, and partly relaxed in r²SCAN (our DFT code) with the channel's inner planes held. The barriers use this stack's line-up, HSE06 edges for the channel, and dielectric-dependent PBE0 edges for the vibrating glass. The channel is two mirrored halves, whose backs are capped with hydrogen and face each other across a gap.", "check_against_measurements": {"summary": "Barriers for holes were compared with 18 photoemission values from three groups, mostly of simple oxides on GaN. A change of insulator within one group's values was 0.63 eV off, against 1.03 eV for predicting no change, but among the metal oxides alone it was hardly better than predicting no change. Barriers for electrons failed the same check (1.6 eV off, no better than no change), and oxynitrides, the interface's own dipole and the other properties are unchecked.", "properties": {"barrier for holes": {"bar": "missed, with an error in a change of 0.63 eV, where 0.5 was allowed and predicting no change gives 1.03", "least_change_taken_as_resolved": "0.65 eV"}}, "failed": {"barrier for electrons": "an error in a change of 1.63 eV, against a bar of 0.50 and 1.60 for predicting no change"}}, "known_limit": "Against 12 measured cases on GaN and SiC, ten of this method's conduction edges were within about 0.8 eV, as often high as low. MgO's was about 3 eV too low, and that of an oxide of Al and Ti 1.5 eV too high. So a change in the barrier for electrons between insulators was no better than predicting none. Where our DFT code holds a lanthanide's 4f shell in the core, it uses pslibrary's PAW files with an added f projector. That projector was set by agreement with VASP, so a repeat in VASP isn't wholly independent.", "caveats": ["The learned potential treated Dy as Y. DFT has Dy with its 4f shell in the core, so the edges leave out any 4f levels.", "By our own rule, a cell is partly crystallised if its cations' strongest Bragg peak is over half a perfect crystal's. Glassy ones have 0.15 to 0.4 of it, and some lie between.", "The hybrid's gaps of these glasses can miss those of real films by about 2 eV either way. Silica's is 9.9 eV against a measured 8.9 (Afanas'ev and Stesmans, 2000), and MgO's barriers on GaN are 2.3 eV for holes and 0.1 for electrons, against a measured 1.2 and 2.8 (Supardan and colleagues, 2019)."], "quench_ps": 13.8, "partly_crystallised": false, "strongest_bragg_peak_of_the_cations": 0.253, "barriers_ev": {"electrons": 0.3, "holes": -0.215}, "r2scan_gap_at_one_k_point_ev": 0.918, "largest_force_left_ev_angstrom": 0.046, "structure_from_learned_potential": {"lattice_angstrom": [[9.228, 5.328, 0.0], [-9.228, 5.328, 0.0], [0.0, 0.0, 46.813]], "sites_fractional": [["Si", 0.0003, 0.5017, 0.5866], ["Si", 0.1695, 0.835, 0.5871], ["Si", 0.0087, 0.0076, 0.5852], ["Si", 0.1746, 0.3408, 0.5885], ["Si", 0.3338, 0.6732, 0.586], ["Si", 0.331, 0.1678, 0.5768], ["Si", 0.4996, 0.5109, 0.5863], ["Si", 0.6697, 0.8374, 0.5832], ["Si", 0.5062, 0.003, 0.5894], ["Si", 0.6542, 0.3355, 0.5883], ["Si", 0.8331, 0.6686, 0.5869], ["Si", 0.8368, 0.1674, 0.5851], ["C", 0.1663, 0.6697, 0.5723], ["C", 0.3376, 0.0014, 0.5733], ["C", 0.1687, 0.1742, 0.5699], ["C", 0.3346, 0.5072, 0.5722], ["C", 0.502, 0.8388, 0.5723], ["C", 0.496, 0.34, 0.5716], ["C", 0.6687, 0.6697, 0.572], ["C", 0.8374, 0.0025, 0.5714], ["C", 0.6669, 0.1705, 0.5739], ["C", 0.8293, 0.4998, 0.5733], ["C", 0.0023, 0.8344, 0.5729], ["C", 0.0041, 0.3355, 0.5728], ["Si", 0.1659, 0.6667, 0.5321], ["Si", 0.3343, 0.9991, 0.5316], ["Si", 0.1663, 0.1685, 0.5304], ["Si", 0.333, 0.501, 0.5321], ["Si", 0.5007, 0.8346, 0.5319], ["Si", 0.5002, 0.3356, 0.531], ["Si", 0.667, 0.6672, 0.5316], ["Si", 0.8336, 0.0, 0.5313], ["Si", 0.6668, 0.1675, 0.5328], ["Si", 0.8327, 0.4996, 0.5327], ["Si", 0.0001, 0.8325, 0.5323], ["Si", 0.0012, 0.3341, 0.5324], ["C", 0.1667, 0.5, 0.5183], ["C", 0.3333, 0.8333, 0.5183], ["C", 0.1667, 1.0, 0.5183], ["C", 0.3333, 0.3333, 0.5183], ["C", 0.5, 0.6667, 0.5183], ["C", 0.5, 0.1667, 0.5183], ["C", 0.6667, 0.5, 0.5183], ["C", 0.8333, 0.8333, 0.5183], ["C", 0.6667, 1.0, 0.5183], ["C", 0.8333, 0.3333, 0.5183], ["C", 0.0, 0.6667, 0.5183], ["C", 0.0, 0.1667, 0.5183], ["Si", 0.1667, 0.5, 0.4778], ["Si", 0.3333, 0.8333, 0.4778], ["Si", 0.1667, 1.0, 0.4778], ["Si", 0.3333, 0.3333, 0.4778], ["Si", 0.5, 0.6667, 0.4778], ["Si", 0.5, 0.1667, 0.4778], ["Si", 0.6667, 0.5, 0.4778], ["Si", 0.8333, 0.8333, 0.4778], ["Si", 0.6667, 1.0, 0.4778], ["Si", 0.8333, 0.3333, 0.4778], ["Si", 0.0, 0.6667, 0.4778], ["Si", 0.0, 0.1667, 0.4778], ["C", 0.1667, 0.6667, 0.4644], ["C", 0.3333, 0.0, 0.4644], ["C", 0.1667, 0.1667, 0.4644], ["C", 0.3333, 0.5, 0.4644], ["C", 0.5, 0.8333, 0.4644], ["C", 0.5, 0.3333, 0.4644], ["C", 0.6667, 0.6667, 0.4644], ["C", 0.8333, 0.0, 0.4644], ["C", 0.6667, 0.1667, 0.4644], ["C", 0.8333, 0.5, 0.4644], ["C", 0.0, 0.8333, 0.4644], ["C", 0.0, 0.3333, 0.4644], ["Si", 0.1667, 0.6667, 0.424], ["Si", 0.3333, 0.0, 0.424], ["Si", 0.1667, 0.1667, 0.424], ["Si", 0.3333, 0.5, 0.424], ["Si", 0.5, 0.8333, 0.424], ["Si", 0.5, 0.3333, 0.424], ["Si", 0.6667, 0.6667, 0.424], ["Si", 0.8333, 0.0, 0.424], ["Si", 0.6667, 0.1667, 0.424], ["Si", 0.8333, 0.5, 0.424], ["Si", 0.0, 0.8333, 0.424], ["Si", 0.0, 0.3333, 0.424], ["C", 1.0, 0.5, 0.4107], ["C", 0.1667, 0.8333, 0.4107], ["C", 0.0, 0.0, 0.4107], ["C", 0.1667, 0.3333, 0.4107], ["C", 0.3333, 0.6667, 0.4107], ["C", 0.3333, 0.1667, 0.4107], ["C", 0.5, 0.5, 0.4107], ["C", 0.6667, 0.8333, 0.4107], ["C", 0.5, 1.0, 0.4107], ["C", 0.6667, 0.3333, 0.4107], ["C", 0.8333, 0.6667, 0.4107], ["C", 0.8333, 0.1667, 0.4107], ["Si", 1.0, 0.5, 0.3703], ["Si", 0.1667, 0.8333, 0.3703], ["Si", 0.0, 0.0, 0.3703], ["Si", 0.1667, 0.3333, 0.3703], ["Si", 0.3333, 0.6667, 0.3703], ["Si", 0.3333, 0.1667, 0.3703], ["Si", 0.5, 0.5, 0.3703], ["Si", 0.6667, 0.8333, 0.3703], ["Si", 0.5, 1.0, 0.3703], ["Si", 0.6667, 0.3333, 0.3703], ["Si", 0.8333, 0.6667, 0.3703], ["Si", 0.8333, 0.1667, 0.3703], ["C", 0.1667, 0.6667, 0.3568], ["C", 0.3333, 0.0, 0.3568], ["C", 0.1667, 0.1667, 0.3568], ["C", 0.3333, 0.5, 0.3568], ["C", 0.5, 0.8333, 0.3568], ["C", 0.5, 0.3333, 0.3568], ["C", 0.6667, 0.6667, 0.3568], ["C", 0.8333, 0.0, 0.3568], ["C", 0.6667, 0.1667, 0.3568], ["C", 0.8333, 0.5, 0.3568], ["C", 0.0, 0.8333, 0.3568], ["C", 0.0, 0.3333, 0.3568], ["H", 0.1667, 0.6667, 0.3339], ["H", 0.3333, 0.0, 0.3339], ["H", 0.1667, 0.1667, 0.3339], ["H", 0.3333, 0.5, 0.3339], ["H", 0.5, 0.8333, 0.3339], ["H", 0.5, 0.3333, 0.3339], ["H", 0.6667, 0.6667, 0.3339], ["H", 0.8333, 0.0, 0.3339], ["H", 0.6667, 0.1667, 0.3339], ["H", 0.8333, 0.5, 0.3339], ["H", 0.0, 0.8333, 0.3339], ["H", 0.0, 0.3333, 0.3339], ["Si", 0.0063, 0.4978, 0.0], ["Si", 0.1605, 0.8277, 0.9993], ["Si", 0.9946, 0.9945, 0.0034], ["Si", 0.1657, 0.3325, 0.0002], ["Si", 0.334, 0.672, 0.9987], ["Si", 0.3271, 0.1608, 0.9975], ["Si", 0.4934, 0.4948, 0.9985], ["Si", 0.6659, 0.8298, 0.9981], ["Si", 0.4984, 0.004, 0.9971], ["Si", 0.6715, 0.3358, 0.9985], ["Si", 0.8308, 0.6636, 0.9998], ["Si", 0.8406, 0.1672, 0.0001], ["C", 0.1677, 0.6668, 0.0138], ["C", 0.3293, 0.9969, 0.0124], ["C", 0.1651, 0.1656, 0.0136], ["C", 0.3315, 0.5013, 0.0126], ["C", 0.501, 0.8363, 0.0121], ["C", 0.4981, 0.3298, 0.0118], ["C", 0.6629, 0.6616, 0.0127], ["C", 0.829, 0.9961, 0.0143], ["C", 0.6694, 0.1675, 0.0121], ["C", 0.8373, 0.5004, 0.0129], ["C", 0.9964, 0.8282, 0.014], ["C", 0.0021, 0.3322, 0.0144], ["Si", 0.1673, 0.6671, 0.0537], ["Si", 0.333, 0.9995, 0.0529], ["Si", 0.1664, 0.1664, 0.0538], ["Si", 0.3332, 0.5006, 0.0533], ["Si", 0.5002, 0.8343, 0.0528], ["Si", 0.4996, 0.3325, 0.0527], ["Si", 0.6657, 0.6656, 0.0532], ["Si", 0.8323, 0.9992, 0.0541], ["Si", 0.6668, 0.1665, 0.0529], ["Si", 0.8339, 0.4999, 0.0534], ["Si", 0.9994, 0.8325, 0.0541], ["Si", 0.0004, 0.3332, 0.0541], ["C", 0.1667, 0.5, 0.0671], ["C", 0.3333, 0.8333, 0.0671], ["C", 0.1667, 1.0, 0.0671], ["C", 0.3333, 0.3333, 0.0671], ["C", 0.5, 0.6667, 0.0671], ["C", 0.5, 0.1667, 0.0671], ["C", 0.6667, 0.5, 0.0671], ["C", 0.8333, 0.8333, 0.0671], ["C", 0.6667, 1.0, 0.0671], ["C", 0.8333, 0.3333, 0.0671], ["C", 0.0, 0.6667, 0.0671], ["C", 0.0, 0.1667, 0.0671], ["Si", 0.1667, 0.5, 0.1076], ["Si", 0.3333, 0.8333, 0.1076], ["Si", 0.1667, 1.0, 0.1076], ["Si", 0.3333, 0.3333, 0.1076], ["Si", 0.5, 0.6667, 0.1076], ["Si", 0.5, 0.1667, 0.1076], ["Si", 0.6667, 0.5, 0.1076], ["Si", 0.8333, 0.8333, 0.1076], ["Si", 0.6667, 1.0, 0.1076], ["Si", 0.8333, 0.3333, 0.1076], ["Si", 0.0, 0.6667, 0.1076], ["Si", 0.0, 0.1667, 0.1076], ["C", 0.1667, 0.6667, 0.121], ["C", 0.3333, 0.0, 0.121], ["C", 0.1667, 0.1667, 0.121], ["C", 0.3333, 0.5, 0.121], ["C", 0.5, 0.8333, 0.121], ["C", 0.5, 0.3333, 0.121], ["C", 0.6667, 0.6667, 0.121], ["C", 0.8333, 0.0, 0.121], ["C", 0.6667, 0.1667, 0.121], ["C", 0.8333, 0.5, 0.121], ["C", 0.0, 0.8333, 0.121], ["C", 0.0, 0.3333, 0.121], ["Si", 0.1667, 0.6667, 0.1614], ["Si", 0.3333, 0.0, 0.1614], ["Si", 0.1667, 0.1667, 0.1614], ["Si", 0.3333, 0.5, 0.1614], ["Si", 0.5, 0.8333, 0.1614], ["Si", 0.5, 0.3333, 0.1614], ["Si", 0.6667, 0.6667, 0.1614], ["Si", 0.8333, 0.0, 0.1614], ["Si", 0.6667, 0.1667, 0.1614], ["Si", 0.8333, 0.5, 0.1614], ["Si", 0.0, 0.8333, 0.1614], ["Si", 0.0, 0.3333, 0.1614], ["C", 1.0, 0.5, 0.1747], ["C", 0.1667, 0.8333, 0.1747], ["C", 0.0, 0.0, 0.1747], ["C", 0.1667, 0.3333, 0.1747], ["C", 0.3333, 0.6667, 0.1747], ["C", 0.3333, 0.1667, 0.1747], ["C", 0.5, 0.5, 0.1747], ["C", 0.6667, 0.8333, 0.1747], ["C", 0.5, 1.0, 0.1747], ["C", 0.6667, 0.3333, 0.1747], ["C", 0.8333, 0.6667, 0.1747], ["C", 0.8333, 0.1667, 0.1747], ["Si", 1.0, 0.5, 0.2151], ["Si", 0.1667, 0.8333, 0.2151], ["Si", 0.0, 0.0, 0.2151], ["Si", 0.1667, 0.3333, 0.2151], ["Si", 0.3333, 0.6667, 0.2151], ["Si", 0.3333, 0.1667, 0.2151], ["Si", 0.5, 0.5, 0.2151], ["Si", 0.6667, 0.8333, 0.2151], ["Si", 0.5, 1.0, 0.2151], ["Si", 0.6667, 0.3333, 0.2151], ["Si", 0.8333, 0.6667, 0.2151], ["Si", 0.8333, 0.1667, 0.2151], ["C", 0.1667, 0.6667, 0.2286], ["C", 0.3333, 0.0, 0.2286], ["C", 0.1667, 0.1667, 0.2286], ["C", 0.3333, 0.5, 0.2286], ["C", 0.5, 0.8333, 0.2286], ["C", 0.5, 0.3333, 0.2286], ["C", 0.6667, 0.6667, 0.2286], ["C", 0.8333, 0.0, 0.2286], ["C", 0.6667, 0.1667, 0.2286], ["C", 0.8333, 0.5, 0.2286], ["C", 0.0, 0.8333, 0.2286], ["C", 0.0, 0.3333, 0.2286], ["H", 0.1667, 0.6667, 0.2515], ["H", 0.3333, 0.0, 0.2515], ["H", 0.1667, 0.1667, 0.2515], ["H", 0.3333, 0.5, 0.2515], ["H", 0.5, 0.8333, 0.2515], ["H", 0.5, 0.3333, 0.2515], ["H", 0.6667, 0.6667, 0.2515], ["H", 0.8333, 0.0, 0.2515], ["H", 0.6667, 0.1667, 0.2515], ["H", 0.8333, 0.5, 0.2515], ["H", 0.0, 0.8333, 0.2515], ["H", 0.0, 0.3333, 0.2515], ["O", 0.7786, 0.6791, 0.7039], ["Dy", 0.9984, 0.5986, 0.7004], ["Dy", 0.6576, 0.6518, 0.9381], ["O", 0.3926, 0.7467, 0.9002], ["Dy", 0.0099, 0.8575, 0.6452], ["Dy", 0.3074, 0.2653, 0.7125], ["N", 0.6759, 0.8293, 0.962], ["Dy", 0.3361, 0.8273, 0.8027], ["O", 0.1349, 0.8054, 0.9648], ["O", 0.8154, 0.9521, 0.7886], ["O", 0.1654, 0.3244, 0.9649], ["Dy", 0.3652, 0.2724, 0.6407], ["N", 0.4963, 0.019, 0.9603], ["O", 0.737, 0.0696, 0.898], ["O", 0.3928, 0.0404, 0.9023], ["O", 0.8362, 0.1535, 0.62], ["O", 0.1884, 0.1483, 0.6732], ["O", 0.1871, 0.3072, 0.7901], ["N", 0.0997, 0.8314, 0.6878], ["N", 0.048, 0.0387, 0.6193], ["Dy", 0.6398, 0.2882, 0.7744], ["O", 0.4776, 0.4922, 0.9635], ["O", 0.4683, 0.2953, 0.8003], ["Dy", 0.2784, 0.5009, 0.9344], ["O", 0.7787, 0.4404, 0.6777], ["N", 0.1568, 0.6859, 0.7386], ["O", 0.3385, 0.6902, 0.62], ["Dy", 0.1856, 0.6348, 0.8717], ["O", 0.4031, 0.4568, 0.902], ["Dy", 0.8646, 0.3024, 0.8799], ["O", 0.5756, 0.0265, 0.7821], ["O", 0.7697, 0.4407, 0.9028], ["Dy", 0.5247, 0.3059, 0.8462], ["N", 0.7773, 0.579, 0.7775], ["O", 0.8309, 0.6622, 0.9644], ["O", 0.9963, 0.4954, 0.6209], ["N", 0.4453, 0.4301, 0.6765], ["N", 0.9576, 0.1984, 0.8496], ["Dy", 0.2358, 0.1254, 0.7988], ["Dy", 0.7856, 0.7456, 0.8104], ["Dy", 0.6575, 0.2413, 0.7057], ["O", 0.3064, 0.8609, 0.8481], ["N", 0.2845, 0.1695, 0.8474], ["Dy", 0.4974, 0.2154, 0.937], ["O", 0.8283, 0.6745, 0.622], ["O", 0.6466, 0.1837, 0.8487], ["N", 0.305, 0.1498, 0.9613], ["O", 0.9521, 0.8423, 0.8471], ["O", 0.8665, 0.165, 0.9658], ["O", 0.8374, 0.3918, 0.7346], ["Dy", 0.6706, 0.5538, 0.6602], ["O", 0.1832, 0.844, 0.622], ["O", 0.1917, 0.6001, 0.6808], ["Dy", 0.3016, 0.8467, 0.934], ["O", 0.0771, 0.0756, 0.8997], ["Dy", 0.5192, 0.6413, 0.8682], ["Dy", 0.9722, 0.5503, 0.7699], ["N", 0.6437, 0.8787, 0.8461], ["Dy", 0.4163, 0.4877, 0.8017], ["Dy", 0.3372, 0.5523, 0.653], ["O", 0.432, 0.0127, 0.6992], ["Dy", 0.0722, 0.3991, 0.8189], ["Dy", 0.0177, 0.1699, 0.6509], ["Dy", 0.6506, 0.9016, 0.7569], ["Dy", 0.019, 0.1991, 0.7525], ["O", 0.1815, 0.3723, 0.7253], ["O", 0.8605, 0.9344, 0.6661], ["Dy", 0.7565, 0.087, 0.8175], ["O", 0.964, 0.4988, 0.8525], ["N", 0.13, 0.0712, 0.7399], ["Dy", 0.3015, 0.6051, 0.7248], ["O", 0.0245, 0.4917, 0.9658], ["O", 0.8283, 0.0258, 0.7286], ["Dy", 0.1841, 0.9617, 0.8736], ["O", 0.1024, 0.4253, 0.9006], ["O", 0.3312, 0.6816, 0.9635], ["N", 0.3014, 0.5098, 0.8421], ["N", 0.628, 0.5532, 0.8392], ["Dy", 0.0975, 0.1106, 0.9467], ["O", 0.1494, 0.6168, 0.8012], ["Dy", 0.8049, 0.3295, 0.6415], ["Dy", 0.1987, 0.2983, 0.8722], ["Dy", 0.2489, 0.9322, 0.7319], ["Dy", 0.8564, 0.6262, 0.8714], ["Dy", 0.6406, 0.5548, 0.7392], ["O", 0.6845, 0.3501, 0.9637], ["Dy", 0.3143, 0.8439, 0.6632], ["O", 0.5047, 0.5221, 0.6211], ["O", 0.5084, 0.9919, 0.6243], ["O", 0.7697, 0.1648, 0.6741], ["Dy", 0.855, 0.9661, 0.8735], ["Dy", 0.9366, 0.575, 0.937], ["O", 0.7372, 0.7355, 0.895], ["Dy", 0.5219, 0.9659, 0.8723], ["O", 0.2607, 0.9504, 0.7821], ["N", 0.2005, 0.3462, 0.6243], ["N", 0.5254, 0.3039, 0.7361], ["N", 0.4973, 0.6521, 0.76], ["Dy", 0.6864, 0.0158, 0.9424], ["N", 0.6155, 0.33, 0.6237], ["O", 0.4832, 0.7762, 0.6741], ["Dy", 0.6674, 0.9542, 0.6538], ["N", 0.0782, 0.7314, 0.9], ["O", 0.8808, 0.3053, 0.789], ["Dy", 0.9401, 0.9153, 0.7089]]}, "structure_after_r2scan": {"lattice_angstrom": [[9.228, 5.328, 0.0], [-9.228, 5.328, 0.0], [0.0, 0.0, 46.813]], "sites_fractional": [["Si", 0.0001, 0.5003, 0.587], ["Si", 0.1703, 0.8343, 0.5871], ["Si", 0.0065, 0.0036, 0.5849], ["Si", 0.1746, 0.338, 0.5888], ["Si", 0.3309, 0.6685, 0.5863], ["Si", 0.3316, 0.1664, 0.5773], ["Si", 0.4994, 0.5093, 0.5866], ["Si", 0.6686, 0.8349, 0.5774], ["Si", 0.5078, 0.0022, 0.5896], ["Si", 0.6546, 0.3326, 0.5885], ["Si", 0.8356, 0.6676, 0.5874], ["Si", 0.8362, 0.167, 0.5859], ["C", 0.166, 0.6682, 0.5724], ["C", 0.3391, 0.0006, 0.5734], ["C", 0.168, 0.1707, 0.5703], ["C", 0.3345, 0.505, 0.5723], ["C", 0.5007, 0.8357, 0.5725], ["C", 0.4968, 0.339, 0.5719], ["C", 0.6698, 0.668, 0.5721], ["C", 0.8359, 0.0016, 0.5714], ["C", 0.6675, 0.1689, 0.5739], ["C", 0.8296, 0.4988, 0.5736], ["C", 0.0026, 0.833, 0.5728], ["C", 0.0036, 0.3337, 0.5733], ["Si", 0.1653, 0.6659, 0.5323], ["Si", 0.3346, 0.9995, 0.5316], ["Si", 0.1668, 0.1681, 0.5307], ["Si", 0.3325, 0.5003, 0.5323], ["Si", 0.4998, 0.834, 0.5314], ["Si", 0.4995, 0.3349, 0.5311], ["Si", 0.6671, 0.6662, 0.5311], ["Si", 0.834, 0.0006, 0.5308], ["Si", 0.6671, 0.1676, 0.5329], ["Si", 0.8331, 0.4994, 0.533], ["Si", 0.0005, 0.832, 0.5324], ["Si", 0.0011, 0.3341, 0.5328], ["C", 0.1667, 0.5, 0.5183], ["C", 0.3333, 0.8333, 0.5183], ["C", 0.1667, 1.0, 0.5183], ["C", 0.3333, 0.3333, 0.5183], ["C", 0.5, 0.6667, 0.5183], ["C", 0.5, 0.1667, 0.5183], ["C", 0.6667, 0.5, 0.5183], ["C", 0.8333, 0.8333, 0.5183], ["C", 0.6667, 1.0, 0.5183], ["C", 0.8333, 0.3333, 0.5183], ["C", 0.0, 0.6667, 0.5183], ["C", 0.0, 0.1667, 0.5183], ["Si", 0.1667, 0.5, 0.4778], ["Si", 0.3333, 0.8333, 0.4778], ["Si", 0.1667, 1.0, 0.4778], ["Si", 0.3333, 0.3333, 0.4778], ["Si", 0.5, 0.6667, 0.4778], ["Si", 0.5, 0.1667, 0.4778], ["Si", 0.6667, 0.5, 0.4778], ["Si", 0.8333, 0.8333, 0.4778], ["Si", 0.6667, 1.0, 0.4778], ["Si", 0.8333, 0.3333, 0.4778], ["Si", 0.0, 0.6667, 0.4778], ["Si", 0.0, 0.1667, 0.4778], ["C", 0.1667, 0.6667, 0.4644], ["C", 0.3333, 0.0, 0.4644], ["C", 0.1667, 0.1667, 0.4644], ["C", 0.3333, 0.5, 0.4644], ["C", 0.5, 0.8333, 0.4644], ["C", 0.5, 0.3333, 0.4644], ["C", 0.6667, 0.6667, 0.4644], ["C", 0.8333, 0.0, 0.4644], ["C", 0.6667, 0.1667, 0.4644], ["C", 0.8333, 0.5, 0.4644], ["C", 0.0, 0.8333, 0.4644], ["C", 0.0, 0.3333, 0.4644], ["Si", 0.1667, 0.6667, 0.424], ["Si", 0.3333, 0.0, 0.424], ["Si", 0.1667, 0.1667, 0.424], ["Si", 0.3333, 0.5, 0.424], ["Si", 0.5, 0.8333, 0.424], ["Si", 0.5, 0.3333, 0.424], ["Si", 0.6667, 0.6667, 0.424], ["Si", 0.8333, 0.0, 0.424], ["Si", 0.6667, 0.1667, 0.424], ["Si", 0.8333, 0.5, 0.424], ["Si", 0.0, 0.8333, 0.424], ["Si", 0.0, 0.3333, 0.424], ["C", 1.0, 0.5, 0.4107], ["C", 0.1667, 0.8333, 0.4107], ["C", 0.0, 0.0, 0.4107], ["C", 0.1667, 0.3333, 0.4107], ["C", 0.3333, 0.6667, 0.4107], ["C", 0.3333, 0.1667, 0.4107], ["C", 0.5, 0.5, 0.4107], ["C", 0.6667, 0.8333, 0.4107], ["C", 0.5, 1.0, 0.4107], ["C", 0.6667, 0.3333, 0.4107], ["C", 0.8333, 0.6667, 0.4107], ["C", 0.8333, 0.1667, 0.4107], ["Si", 1.0, 0.5, 0.3703], ["Si", 0.1667, 0.8333, 0.3703], ["Si", 0.0, 0.0, 0.3703], ["Si", 0.1667, 0.3333, 0.3703], ["Si", 0.3333, 0.6667, 0.3703], ["Si", 0.3333, 0.1667, 0.3703], ["Si", 0.5, 0.5, 0.3703], ["Si", 0.6667, 0.8333, 0.3703], ["Si", 0.5, 1.0, 0.3703], ["Si", 0.6667, 0.3333, 0.3703], ["Si", 0.8333, 0.6667, 0.3703], ["Si", 0.8333, 0.1667, 0.3703], ["C", 0.1667, 0.6667, 0.3568], ["C", 0.3333, 0.0, 0.3568], ["C", 0.1667, 0.1667, 0.3568], ["C", 0.3333, 0.5, 0.3568], ["C", 0.5, 0.8333, 0.3568], ["C", 0.5, 0.3333, 0.3568], ["C", 0.6667, 0.6667, 0.3568], ["C", 0.8333, 0.0, 0.3568], ["C", 0.6667, 0.1667, 0.3568], ["C", 0.8333, 0.5, 0.3568], ["C", 0.0, 0.8333, 0.3568], ["C", 0.0, 0.3333, 0.3568], ["H", 0.1667, 0.6667, 0.3339], ["H", 0.3333, 0.0, 0.3339], ["H", 0.1667, 0.1667, 0.3339], ["H", 0.3333, 0.5, 0.3339], ["H", 0.5, 0.8333, 0.3339], ["H", 0.5, 0.3333, 0.3339], ["H", 0.6667, 0.6667, 0.3339], ["H", 0.8333, 0.0, 0.3339], ["H", 0.6667, 0.1667, 0.3339], ["H", 0.8333, 0.5, 0.3339], ["H", 0.0, 0.8333, 0.3339], ["H", 0.0, 0.3333, 0.3339], ["Si", 0.0033, 0.4968, 0.0], ["Si", 0.1629, 0.8273, 0.9991], ["Si", 0.9947, 0.9952, 0.0097], ["Si", 0.1652, 0.3353, 0.9997], ["Si", 0.3329, 0.6704, 0.9988], ["Si", 0.3268, 0.1591, 0.9974], ["Si", 0.493, 0.4946, 0.9989], ["Si", 0.6659, 0.8272, 0.9981], ["Si", 0.4987, 0.003, 0.9971], ["Si", 0.669, 0.3345, 0.9984], ["Si", 0.8287, 0.6608, 0.9998], ["Si", 0.8411, 0.1675, 0.0002], ["C", 0.1664, 0.6656, 0.0137], ["C", 0.3295, 0.9962, 0.0124], ["C", 0.1637, 0.1653, 0.013], ["C", 0.331, 0.5006, 0.0128], ["C", 0.5014, 0.835, 0.0119], ["C", 0.4962, 0.3286, 0.0119], ["C", 0.663, 0.6608, 0.0129], ["C", 0.8285, 0.9955, 0.0146], ["C", 0.6698, 0.167, 0.0119], ["C", 0.8352, 0.4991, 0.0131], ["C", 0.9967, 0.8286, 0.0134], ["C", 0.0015, 0.3321, 0.0143], ["Si", 0.1675, 0.6668, 0.0535], ["Si", 0.3337, 0.9992, 0.0528], ["Si", 0.167, 0.1673, 0.0545], ["Si", 0.3327, 0.5008, 0.0532], ["Si", 0.5, 0.8336, 0.0526], ["Si", 0.4996, 0.3321, 0.0527], ["Si", 0.665, 0.6647, 0.0532], ["Si", 0.8311, 0.999, 0.0549], ["Si", 0.6671, 0.1669, 0.0527], ["Si", 0.833, 0.4992, 0.0533], ["Si", 0.9995, 0.8315, 0.0547], ["Si", 0.0003, 0.3338, 0.054], ["C", 0.1667, 0.5, 0.0671], ["C", 0.3333, 0.8333, 0.0671], ["C", 0.1667, 1.0, 0.0671], ["C", 0.3333, 0.3333, 0.0671], ["C", 0.5, 0.6667, 0.0671], ["C", 0.5, 0.1667, 0.0671], ["C", 0.6667, 0.5, 0.0671], ["C", 0.8333, 0.8333, 0.0671], ["C", 0.6667, 1.0, 0.0671], ["C", 0.8333, 0.3333, 0.0671], ["C", 0.0, 0.6667, 0.0671], ["C", 0.0, 0.1667, 0.0671], ["Si", 0.1667, 0.5, 0.1076], ["Si", 0.3333, 0.8333, 0.1076], ["Si", 0.1667, 1.0, 0.1076], ["Si", 0.3333, 0.3333, 0.1076], ["Si", 0.5, 0.6667, 0.1076], ["Si", 0.5, 0.1667, 0.1076], ["Si", 0.6667, 0.5, 0.1076], ["Si", 0.8333, 0.8333, 0.1076], ["Si", 0.6667, 1.0, 0.1076], ["Si", 0.8333, 0.3333, 0.1076], ["Si", 0.0, 0.6667, 0.1076], ["Si", 0.0, 0.1667, 0.1076], ["C", 0.1667, 0.6667, 0.121], ["C", 0.3333, 0.0, 0.121], ["C", 0.1667, 0.1667, 0.121], ["C", 0.3333, 0.5, 0.121], ["C", 0.5, 0.8333, 0.121], ["C", 0.5, 0.3333, 0.121], ["C", 0.6667, 0.6667, 0.121], ["C", 0.8333, 0.0, 0.121], ["C", 0.6667, 0.1667, 0.121], ["C", 0.8333, 0.5, 0.121], ["C", 0.0, 0.8333, 0.121], ["C", 0.0, 0.3333, 0.121], ["Si", 0.1667, 0.6667, 0.1614], ["Si", 0.3333, 0.0, 0.1614], ["Si", 0.1667, 0.1667, 0.1614], ["Si", 0.3333, 0.5, 0.1614], ["Si", 0.5, 0.8333, 0.1614], ["Si", 0.5, 0.3333, 0.1614], ["Si", 0.6667, 0.6667, 0.1614], ["Si", 0.8333, 0.0, 0.1614], ["Si", 0.6667, 0.1667, 0.1614], ["Si", 0.8333, 0.5, 0.1614], ["Si", 0.0, 0.8333, 0.1614], ["Si", 0.0, 0.3333, 0.1614], ["C", 1.0, 0.5, 0.1747], ["C", 0.1667, 0.8333, 0.1747], ["C", 0.0, 0.0, 0.1747], ["C", 0.1667, 0.3333, 0.1747], ["C", 0.3333, 0.6667, 0.1747], ["C", 0.3333, 0.1667, 0.1747], ["C", 0.5, 0.5, 0.1747], ["C", 0.6667, 0.8333, 0.1747], ["C", 0.5, 1.0, 0.1747], ["C", 0.6667, 0.3333, 0.1747], ["C", 0.8333, 0.6667, 0.1747], ["C", 0.8333, 0.1667, 0.1747], ["Si", 1.0, 0.5, 0.2151], ["Si", 0.1667, 0.8333, 0.2151], ["Si", 0.0, 0.0, 0.2151], ["Si", 0.1667, 0.3333, 0.2151], ["Si", 0.3333, 0.6667, 0.2151], ["Si", 0.3333, 0.1667, 0.2151], ["Si", 0.5, 0.5, 0.2151], ["Si", 0.6667, 0.8333, 0.2151], ["Si", 0.5, 1.0, 0.2151], ["Si", 0.6667, 0.3333, 0.2151], ["Si", 0.8333, 0.6667, 0.2151], ["Si", 0.8333, 0.1667, 0.2151], ["C", 0.1667, 0.6667, 0.2286], ["C", 0.3333, 0.0, 0.2286], ["C", 0.1667, 0.1667, 0.2286], ["C", 0.3333, 0.5, 0.2286], ["C", 0.5, 0.8333, 0.2286], ["C", 0.5, 0.3333, 0.2286], ["C", 0.6667, 0.6667, 0.2286], ["C", 0.8333, 0.0, 0.2286], ["C", 0.6667, 0.1667, 0.2286], ["C", 0.8333, 0.5, 0.2286], ["C", 0.0, 0.8333, 0.2286], ["C", 0.0, 0.3333, 0.2286], ["H", 0.1667, 0.6667, 0.2515], ["H", 0.3333, 0.0, 0.2515], ["H", 0.1667, 0.1667, 0.2515], ["H", 0.3333, 0.5, 0.2515], ["H", 0.5, 0.8333, 0.2515], ["H", 0.5, 0.3333, 0.2515], ["H", 0.6667, 0.6667, 0.2515], ["H", 0.8333, 0.0, 0.2515], ["H", 0.6667, 0.1667, 0.2515], ["H", 0.8333, 0.5, 0.2515], ["H", 0.0, 0.8333, 0.2515], ["H", 0.0, 0.3333, 0.2515], ["O", 0.7494, 0.6666, 0.7053], ["Dy", 0.0057, 0.585, 0.7006], ["Dy", 0.6594, 0.6465, 0.9374], ["O", 0.4044, 0.7439, 0.9017], ["Dy", 0.0152, 0.8584, 0.6459], ["Dy", 0.3039, 0.2463, 0.7119], ["N", 0.6862, 0.8305, 0.962], ["Dy", 0.3403, 0.8143, 0.8025], ["O", 0.1362, 0.8051, 0.9647], ["O", 0.8337, 0.9626, 0.7893], ["O", 0.1668, 0.3259, 0.9645], ["Dy", 0.3714, 0.2712, 0.6403], ["N", 0.4976, 0.0194, 0.9605], ["O", 0.7501, 0.0664, 0.8988], ["O", 0.4043, 0.0369, 0.9024], ["O", 0.8335, 0.1499, 0.6209], ["O", 0.191, 0.1313, 0.6706], ["O", 0.1978, 0.2976, 0.7916], ["N", 0.0906, 0.8115, 0.6887], ["N", 0.0274, 0.028, 0.6193], ["Dy", 0.6338, 0.2513, 0.7735], ["O", 0.4786, 0.495, 0.964], ["O", 0.4892, 0.2928, 0.8015], ["Dy", 0.2925, 0.5044, 0.9337], ["O", 0.7777, 0.4416, 0.6786], ["N", 0.1526, 0.6672, 0.7394], ["O", 0.3344, 0.6842, 0.6204], ["Dy", 0.1996, 0.6328, 0.8714], ["O", 0.4261, 0.4636, 0.9033], ["Dy", 0.8807, 0.3031, 0.8812], ["O", 0.5863, 0.0182, 0.7825], ["O", 0.7868, 0.4444, 0.9028], ["Dy", 0.5439, 0.3056, 0.8468], ["N", 0.8032, 0.6173, 0.7763], ["O", 0.8312, 0.6601, 0.9646], ["O", 0.9953, 0.4946, 0.6213], ["N", 0.4431, 0.4184, 0.6761], ["N", 0.9725, 0.1989, 0.8505], ["Dy", 0.2575, 0.1247, 0.8003], ["Dy", 0.8036, 0.758, 0.8117], ["Dy", 0.6473, 0.2423, 0.7052], ["O", 0.3195, 0.8576, 0.8481], ["N", 0.3029, 0.1722, 0.8482], ["Dy", 0.4915, 0.2088, 0.9369], ["O", 0.8307, 0.6749, 0.6225], ["O", 0.6597, 0.1797, 0.8503], ["N", 0.2963, 0.1447, 0.9614], ["O", 0.9706, 0.8466, 0.8483], ["O", 0.8707, 0.1546, 0.9663], ["O", 0.8123, 0.3765, 0.7378], ["Dy", 0.6732, 0.5599, 0.6623], ["O", 0.1863, 0.8464, 0.622], ["O", 0.1976, 0.5899, 0.682], ["Dy", 0.3049, 0.8417, 0.9334], ["O", 0.0945, 0.0851, 0.9013], ["Dy", 0.5371, 0.6411, 0.8682], ["Dy", 0.965, 0.543, 0.7712], ["N", 0.6609, 0.8777, 0.8469], ["Dy", 0.426, 0.4814, 0.803], ["Dy", 0.3405, 0.5476, 0.6532], ["O", 0.4255, 0.0052, 0.6976], ["Dy", 0.0818, 0.3963, 0.8185], ["Dy", 0.0218, 0.1661, 0.6513], ["Dy", 0.659, 0.8902, 0.7588], ["Dy", 0.0237, 0.1702, 0.7543], ["O", 0.1824, 0.3529, 0.727], ["O", 0.8578, 0.9269, 0.6674], ["Dy", 0.7694, 0.0889, 0.8187], ["O", 0.9776, 0.4966, 0.8537], ["N", 0.1277, 0.0502, 0.739], ["Dy", 0.2978, 0.5849, 0.7273], ["O", 0.0158, 0.4869, 0.9658], ["O", 0.8297, 0.011, 0.7295], ["Dy", 0.1982, 0.9595, 0.8735], ["O", 0.1181, 0.4229, 0.9005], ["O", 0.3295, 0.679, 0.9637], ["N", 0.3138, 0.5118, 0.8425], ["N", 0.6478, 0.5541, 0.8405], ["Dy", 0.0902, 0.1101, 0.9467], ["O", 0.1455, 0.613, 0.8025], ["Dy", 0.8054, 0.3296, 0.6424], ["Dy", 0.2127, 0.2987, 0.8719], ["Dy", 0.2462, 0.9183, 0.7321], ["Dy", 0.8671, 0.6228, 0.8704], ["Dy", 0.6376, 0.5416, 0.7424], ["O", 0.6749, 0.3464, 0.9638], ["Dy", 0.3148, 0.8343, 0.6628], ["O", 0.509, 0.5254, 0.6212], ["O", 0.514, 0.9847, 0.6242], ["O", 0.7707, 0.1687, 0.6762], ["Dy", 0.8695, 0.9665, 0.8745], ["Dy", 0.9467, 0.5854, 0.9365], ["O", 0.7541, 0.7372, 0.8958], ["Dy", 0.5349, 0.9634, 0.8726], ["O", 0.2822, 0.9517, 0.7816], ["N", 0.2023, 0.3397, 0.6245], ["N", 0.5107, 0.2853, 0.7372], ["N", 0.4941, 0.6413, 0.7627], ["Dy", 0.6864, 0.0127, 0.9424], ["N", 0.6143, 0.3219, 0.6239], ["O", 0.4865, 0.7713, 0.6728], ["Dy", 0.6729, 0.9609, 0.6569], ["N", 0.0985, 0.736, 0.9005], ["O", 0.8759, 0.3057, 0.7921], ["Dy", 0.9287, 0.891, 0.7097]]}, "definitions": "The barrier for holes is the channel's valence edge less the insulator's, and that for electrons is the insulator's conduction edge less the channel's. By our own rule, the glass's valence edge passes over one filled level for every 20 anions, which in oxides usually puts it 0.2 to 0.7 eV under the highest, and with nitrogen can put it further. Its conduction edge passes over up to as many empty levels that are spread over fewer than ten atoms.", "run_times": ["r²SCAN and HSE06 on the channel's crystal in our DFT code (8 atoms): 8 s on 16 vCPUs (Intel Xeon).", "melt, quench and vibrations of the glass with PET-MAD, 6 runs (99 atoms): 1,450 to 2,124 s each on 4 vCPUs (AMD EPYC).", "r²SCAN relaxation of the glass in our DFT code, 6 runs (99 atoms): 302 to 860 s each on 16 vCPUs (Intel Xeon).", "levels of the glass in our DFT code, once with HSE06 and twice with dielectric-dependent PBE0, 6 runs (99 atoms): 347 to 723 s each on 16 vCPUs (Intel Xeon).", "melt and quench of the insulator on the channel with PET-MAD, 10 runs (273 atoms): 664 to 1,235 s each on 16 vCPUs (AMD EPYC, Intel Xeon).", "r²SCAN relaxation of the stack in our DFT code, 10 runs (369 atoms): 326 to 943 s each on 16 vCPUs (Intel Xeon)."]}